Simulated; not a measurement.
{"formula": "CoNiRh4Ga2", "space_group": "P4/mmm", "property": "relaxed structure and formation energy", "method": {"name": "r²SCAN", "program": "dft", "known_error": "On magnetic metals in our tests, it missed measured formation enthalpies by 0.08 eV per atom and volumes by 2% on average. Its competing phases and elements may have used any of our builds. Put on one zero, their energies agreed within 0.13 meV per atom in nine of ten, but about one magnetic run in fifty ended in another state."}, "notes": ["A learned potential took the relaxation's first steps, and DFT finished it. No distortion of lower symmetry was looked for, except any that an order of spins or orbitals brings, so the crystal may be unstable against one.", "The hull is built from a list of measured and predicted phases of these elements, in the same method. Most of those were relaxed by a learned potential and then loosely by DFT, which in a few left the potential's cell as it was.", "In our tests the cohesive energies of 22 transition metals missed by 0.4 eV per atom on average, and a compound carries its elements' errors in proportion.", "The states at the Fermi level are averaged over about 0.1 eV.", "A label such as Ga1 counts that element's sites, in the structure's order.", "Our list of phases has no other structure of this formula, so none was compared.", "r²SCAN puts the magnetic metals Cr, Fe and Co too low in energy beside many of their compounds, so one that has been made can seem unstable, most of all where that element is among its competing phases. In our tests, the formation energies of CoSb, Co₂P, Zr₂Co, HfCo₂, FeGe, FeSi and Cr₃Si lay about 0.1 to 0.2 eV per atom above measured ones, but those of Pt's alloys with Cr or Fe (CrPt₃, FePt, FePt₃ and Fe₃Pt) lay about as far below.", "r²SCAN can give a metal moments that are too large, or that the real one lacks, and can choose the wrong order."], "values": {"formation_energy_eV_per_atom": -0.399, "energy_above_hull_meV_per_atom": 12, "cohesive_energy_eV_per_atom": 5.0, "band_gap_eV": 0.0, "states_at_fermi_level_per_eV_per_atom": 0.38, "unenhanced_sommerfeld_coefficient_mJ_per_K2_per_mol_of_atoms": 0.89, "density_g_per_cm3": 10.62, "volume_Å3_per_atom": 13.07, "magnetic_order": "ferromagnetic", "kind_of_order_is_decided_in_this_method": true, "net_moment_μB_per_formula_unit": 4.98, "dimensions_of_bonding": 3, "is_polar": false, "nearest_neighbours_Å": {"Ni–Rh": 2.56, "Rh–Ga": 2.56, "Co–Rh": 2.58}, "neighbours": {"Co": "8 Rh at 2.58 Å and 6 Ga (2 at 2.96 and 4 at 2.97 Å)", "Ni": "8 Rh at 2.56 Å and 6 Ga (2 at 2.96 and 4 at 2.97 Å)", "Rh": "2 Ni at 2.56 Å, 4 Ga (2 at 2.56 and 2 at 2.58 Å), 2 Co at 2.58 Å and 6 Rh (1 at 2.93, 4 at 2.97 and 1 at 3.00 Å)", "Ga1": "8 Rh at 2.56 Å, 2 Co at 2.96 Å and 4 Ni at 2.97 Å", "Ga2": "8 Rh at 2.58 Å, 2 Ni at 2.96 Å and 4 Co at 2.97 Å"}, "lowest_mixture_of_other_formulas": [{"formula": "NiRh3Ga2", "space_group": "P-3m1", "share_of_atoms": 0.75, "formation_energy_eV_per_atom": -0.539, "structure_is_by_analogy": true}, {"formula": "Co7Rh6", "space_group": "R-3m", "share_of_atoms": 0.232, "formation_energy_eV_per_atom": -0.029, "structure_is_from": "our own calculations"}, {"formula": "Rh", "share_of_atoms": 0.018}], "energy_above_that_mixture_meV_per_atom": 12}, "structure": {"cell": {"a": 4.199, "c": 5.928}, "sites": [["Co", "1a", 0, 0, 0], ["Ni", "1d", 0.5, 0.5, 0.5], ["Rh", "4i", 0, 0.5, 0.2528], ["Ga", "1b", 0, 0, 0.5], ["Ga", "1c", 0.5, 0.5, 0]], "relaxed_in": "r²SCAN", "before_relaxation": {"source": "a calculated one from the Open Quantum Materials Database", "space_group": "P4/mmm", "cell": {"a": 4.233, "c": 5.985}, "sites": [["Co", "1a", 0, 0, 0], ["Ni", "1d", 0.5, 0.5, 0.5], ["Rh", "4i", 0, 0.5, 0.2499], ["Ga", "1b", 0, 0, 0.5], ["Ga", "1c", 0.5, 0.5, 0]]}}, "notes_on_the_results": {"notes": ["The formation energy is relative to ferromagnetic fcc Co (lower in r²SCAN than its usual form), ferromagnetic fcc Ni, fcc Rh and α-Ga."]}, "run_times": {"relaxation_and_ground_state": ["The learned potential PET-OMat, first guess at the structure, which DFT may not use (8 atoms): 9 s on 4 vCPUs (AMD EPYC).", "r²SCAN single point, 8 runs (8 atoms): from 9 s (96 k-points, spin-polarised) to 29 s (810 k-points, spin-polarised) on 4 vCPUs (AMD EPYC), summing to 2.2 min.", "r²SCAN single point, 8 runs (spin-polarised): from 19 s (16 atoms, 250 k-points, light settings) to 58 s (32 atoms, 128 k-points, light settings) on 16 vCPUs (AMD EPYC), summing to 3.5 min.", "r²SCAN relaxation, 2 runs (spin-polarised): 17 s (8 atoms, 392 k-points, 7 steps) and 23 s (16 atoms, 196 k-points, 5 steps) on 16 vCPUs (AMD EPYC).", "r²SCAN single point with band energies (8 atoms, 810 k-points, bands at 207 k-points, spin-polarised): 20 s on 16 vCPUs (AMD EPYC).", "Together these used 82 vCPU-minutes."]}}